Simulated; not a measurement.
{"step": "TiCl4* + AlCl3* → AlCl4* + TiCl3*", "face": "γ-TiAl(110)", "about": "Part of a network of reactions for the thermal atomic layer deposition of TiAl on itself. The slab was cut from the crystal at rev-vdW-DF2's lattice (a = 2.808, c = 4.064 Å), and is 8.4 Å thick, with its lowest 57% of atoms held and Al outermost. Its indices are those of the usual four-atom cell, whose a is √2 times that one. In rev-vdW-DF2 it had the lowest surface energy, by only 1 to 3%, of 8 endings of 5 low-index faces that aren't polar, each in its smallest cell, at chemical potentials midway between those of the film's equilibria with its two neighbouring solids. In rev-vdW-DF2's tests of this slab with Cl, CO and an adatom, a finer k-mesh than the energies' moved an energy of adsorption by up to 0.02 eV (1.3%), a wider cell (where the site was the same) by 0.02 eV (1.4%), and more held layers by 0.09 eV (6.0%), where the percentages are of those energies' mean size. The film is taken to be this form of the crystal, though it may grow in another, or be amorphous. The clean slab has no moment in rev-vdW-DF2, but r²SCAN+rVV10 has a magnetic state that is 5 meV an atom lower, which isn't used.", "method": "Plane-wave PAW DFT in our DFT code. rev-vdW-DF2 made the structures and vibrations, from starts that learned potentials proposed, and r²SCAN+rVV10, optB88-vdW and RPBE are single points on those structures. optB88-vdW is close kin to rev-vdW-DF2, so their agreement shows little, and RPBE has no dispersion, so it binds large fragments too weakly. A star marks what is adsorbed. Each fragment is alone in its cell on a clean face, where a film that grows is crowded and rough. Energies are electronic, with no zero-point energy unless they say so. The slab is Al48Ti36, with its lowest 48 atoms held, in a cell of 1.37 nm² by 25 Å, with a dipole correction. Its k-mesh is 2×2 shifted for structures and 3×3 for energies, which are extrapolated from a Gaussian smearing of 0.2 eV. Each energy had a search for lower electronic states. rev-vdW-DF2's also tested for a magnet, and the other methods have spin only where it found one. Wavenumbers are with the slab held still, so by the reduced mass the stretch of a bond to one of its atoms is too low, by up to about half where that atom is much the lighter. Reactants and products are each at their lowest found, and apart, from runs that aren't among those timed here. For a metal complex that any cycle doses, a whole silane, H2, O2, O3 and N2O, that is only among the forms in which it lands from the gas. Atoms count as bonded within 1.22 times the sum of their covalent radii plus 0.1 Å, and hollows of different stacking aren't told apart.", "search": "The learned potential PET-MAD began 18 scans and 40 guesses with the bonds half made, and refined the lowest, which it also tried at 24 other places. Another learned potential climbed from 32 copies of the lowest tops. DFT tried 1 of the lowest paths, and a lower one may exist. Moves between sites and conformers are taken to be faster than the step. One calculator jumped between all these structures, which is the likely cause of any warning on its trajectory's energy.", "known_errors": ["Against 15 barriers of small molecules on Ru, Rh, Ir and NiAl, derived from measurements (three are those of functionals that match molecular beams, one of them RPBE), the mean absolute error was 0.41 eV (46% of the mean size) in rev-vdW-DF2, 0.50 (55%) in r²SCAN+rVV10, 0.35 (39%) in optB88-vdW and 0.16 (18%) in RPBE. On average rev-vdW-DF2 put the 7 from the gas 0.56 eV (77%) too low, the 5 splittings on the surface 0.29 eV (31%) too low and the 3 recombinations 0.28 eV (22%) too high. In rev-vdW-DF2, 29 differences between them of over 0.2 eV (0.87 on average) were 58% off, and 86% had the right sign. So rev-vdW-DF2 missed our pass mark (0.2 eV and 25%, with differences under 50% off and 85% right in sign). RPBE met it. Trends between faces are barely tested. No measured case had a halogen, a precursor or a large ligand, or was on Mo or a silicide.", "In all 26 whole reactions that were checked against tabulated enthalpies (of metal halides, carbonyls and RuO₄), all four methods put the way from the gaseous precursor to the film too far uphill, by a mean 1.6 to 1.9 eV a molecule (47% to 57% of the mean size). Their spread doesn't show this error, and how it's shared among the steps is unknown.", "A random 162 steps were searched again on PET-MAD alone, about three times as hard and from another seed. In rev-vdW-DF2 its top was over 0.1 eV lower (about 14% of a typical barrier) in 24, and that much higher in 11. Only 10 of the lower ones were converged saddles that lead to the products, and those were at most 0.5 eV lower.", "As a test of the program alone, VASP made r²SCAN+rVV10 single points on the same structures for 1099 steps of smaller fragments without spin. Its barriers differed from our DFT code's by a mean 0.004 eV (0.6% of their mean size), and by at most 0.03."], "outcome": "The top is a saddle that was converged on DFT's forces, with a negative curvature along its mode. DFT relaxations from its two sides gave the structures before and after it. Those could stop at 0.05 eV/Å, so either may be a shelf and no true minimum.", "top_above_the_reactants_eV": {"rev-vdW-DF2": 0.93, "r²SCAN+rVV10": 1.0, "optB88-vdW": 0.95, "RPBE": 1.17, "range": "0.24 eV, 24% of their mean size (0.07 eV without RPBE)"}, "reaction_energy_eV": {"rev-vdW-DF2": 0.73, "r²SCAN+rVV10": 0.81, "optB88-vdW": 0.75, "RPBE": 0.68, "range": "0.13 eV, 18% of their mean size (0.08 eV without RPBE)", "signs": "agree"}, "rates": {"about": "By transition-state theory, at kT/h over the highest in free energy of the top and the two sides, with no tunnelling, diffusion or count of equivalent paths. Where two fragments meet, a constant is per site, and is to be multiplied by both coverages. The adsorbate's atoms vibrate harmonically on a rigid slab, with imaginary modes and those under 50 cm⁻¹ raised to that, which understates the entropy of what is loosely bound.", "°C": [200, 300, 400], "forward": {"rev-vdW-DF2_zero_point_change_to_the_top_eV": -0.01, "rev-vdW-DF2_prefactor_over_the_top_at_300_°C_per_s": "2.8e+12", "log10_rate_constant_per_s": {"rev-vdW-DF2": [2.7, 4.4, 5.6], "r²SCAN+rVV10": [1.9, 3.8, 5.1], "optB88-vdW": [2.5, 4.2, 5.5], "RPBE": [0.1, 2.3, 3.8], "range": [2.6, 2.1, 1.8], "range_without_RPBE": [0.8, 0.6, 0.5]}}, "backward": {"rev-vdW-DF2_zero_point_change_to_the_top_eV": 0.0, "rev-vdW-DF2_prefactor_over_the_top_at_300_°C_per_s": "1.1e+12", "log10_rate_constant_per_s": {"rev-vdW-DF2": [9.9, 10.2, 10.5], "r²SCAN+rVV10": [10.0, 10.3, 10.6], "optB88-vdW": [9.9, 10.2, 10.5], "RPBE": [6.7, 7.7, 8.3], "range": [3.3, 2.6, 2.3], "range_without_RPBE": [0.1, 0.1, 0.1]}}}, "in_rev-vdW-DF2": {"apart": {"TiCl4*": "Ti to 4 Al and 1 Ti; Cl to 1 Al (×4)", "AlCl3*": "Al to 4 Al and 1 Ti; Cl to 1 Al (×2)", "AlCl4*": "Al to 4 Al and 1 Ti; Cl to 1 Al (×4)", "TiCl3*": "Ti to 4 Al and 1 Ti; Cl to 1 Al (×3)"}, "along_the_path": {"before": {"eV_against_the_top_on_the_structures_mesh": -0.66, "parting_Ti1–Cl2_Å": 2.44, "forming_Cl2–Al6_Å": 4.5, "bonded": "Ti to 4 Al and 1 Ti; Cl to 1 Al (×7); Al to 4 Al and 1 Ti"}, "top": {"eV_against_the_top_on_the_structures_mesh": 0.0, "parting_Ti1–Cl2_Å": 4.35, "forming_Cl2–Al6_Å": 2.66, "bonded": "Ti to 4 Al and 1 Ti; Cl to 1 Al (×7); Al to 4 Al and 1 Ti"}, "after": {"eV_against_the_top_on_the_structures_mesh": 0.0, "parting_Ti1–Cl2_Å": 4.49, "forming_Cl2–Al6_Å": 2.46, "bonded": "Ti to 4 Al and 1 Ti; Cl to 1 Al (×7); Al to 4 Al and 1 Ti"}}, "at_the_top": {"bonds_to_the_slab_Å": {"Ti1–Ti(s)": [2.69], "Ti1–Al(s)": [2.86, 2.89, 2.97, 2.98], "Cl2–Al(s)": [2.29], "Cl3–Al(s)": [2.48], "Cl4–Al(s)": [2.55], "Cl5–Al(s)": [2.38], "Al6–Ti(s)": [2.77], "Al6–Al(s)": [2.85, 2.89, 2.92, 2.92], "Cl7–Al(s)": [2.42], "Cl8–Al(s)": [2.4], "Cl9–Al(s)": [2.32]}, "own_bonds_Å": {"Ti1–Cl3": 2.34, "Ti1–Cl4": 2.32, "Ti1–Cl5": 2.37, "Cl2–Al6": 2.66, "Al6–Cl7": 2.32, "Al6–Cl8": 2.36, "Al6–Cl9": 2.44}, "bader_charge_e": -2.99, "bader_charges_e": {"Ti1": 1.19, "Cl2": -0.83, "Cl3": -0.71, "Cl4": -0.69, "Cl5": -0.72, "Al6": 1.33, "Cl7": -0.85, "Cl8": -0.85, "Cl9": -0.85}, "work_function_eV": {"clean": 4.29, "with_it": 4.95}, "d_band_centre_of_the_bonded_atoms_when_clean_eV": 1.13, "largest_move_of_a_slab_atom_Å": 0.17, "wavenumbers_cm-1": "39i 48 61 67 71 80 93 96 115 133 135 151 154 156 159 162 172 187 197 211 233 259 290 310 314 354 359", "structure_Å": "Ti1 0.00 0.00 1.46; Cl2 -2.42 3.51 2.32; Cl3 -1.95 -0.84 2.44; Cl4 1.07 1.89 2.29; Cl5 1.66 -1.36 2.46; Al6 -4.16 5.37 1.56; Cl7 -2.50 6.66 2.54; Cl8 -5.70 3.81 2.45; Cl9 -5.77 6.98 2.44; Ti(s) 0.00 -0.13 -1.22; Al(s) 2.06 -1.52 0.12; Al(s) -2.18 -1.48 0.06; Al(s) 2.07 1.33 0.01; Al(s) -2.19 1.24 -0.12; Al(s) -2.06 4.02 0.11; Ti(s) -4.14 5.48 -1.21; Al(s) -2.07 6.87 0.17; Al(s) -6.20 6.93 0.16; Al(s) -6.22 4.03 0.11"}}, "doubts": ["Some of these results are doubtful; see the notes after them."], "notes_on_the_results": {"doubts": ["TiCl3* has a moment, but r²SCAN+rVV10 would make the whole slab a magnet. So that method ran without spin, and its energy includes rev-vdW-DF2's change with spin, of -0.01 eV.", "TiCl3* has a moment in RPBE that differs from rev-vdW-DF2's by over 2 μB, so that energy may include the slab's own magnetism."]}, "run_times": ["a search for a fragment's poses with the learned potential PET-MAD (89 atoms): 2,151 s on 16 vCPUs (Intel Xeon).", "a search for a step's saddles with the learned potential PET-MAD (93 atoms): 1,481 s on 16 vCPUs (AMD EPYC).", "rev-vdW-DF2 search for a saddle and its ends in our DFT code, with the learned potential PET-MAD choosing the steps (93 atoms): 828 s on 16 vCPUs (Intel Xeon).", "rev-vdW-DF2 relaxation of a slab in our DFT code (84 atoms): 24 s on 16 vCPUs (AMD EPYC).", "rev-vdW-DF2 single point on a slab in our DFT code, with a search for lower electronic states, 3 runs (84 to 93 atoms): 22 to 470 s each on 16 vCPUs (AMD EPYC, Intel Xeon).", "r²SCAN+rVV10 single point on a slab in our DFT code, with a search for lower electronic states, 2 runs (84 to 93 atoms): 85 to 269 s each on 16 vCPUs (AMD EPYC, Intel Xeon).", "optB88-vdW single point on a slab in our DFT code, with a search for lower electronic states, 2 runs (84 to 93 atoms): 35 to 77 s each on 16 vCPUs (AMD EPYC, Intel Xeon).", "RPBE single point on a slab in our DFT code, with a search for lower electronic states, 2 runs (84 to 93 atoms): 26 to 50 s each on 16 vCPUs (AMD EPYC, Intel Xeon).", "searches for saddles and their ends with a learned potential, and not DFT (93 atoms): 35 s on one shared H100.", "rev-vdW-DF2 force constants of an adsorbate by finite differences in our DFT code, 2 runs (93 atoms): 346 to 549 s each on 16 vCPUs (AMD EPYC, Intel Xeon)."]}